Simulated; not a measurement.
{"formula": "FePt9Sn2", "space_group": "P4/mmm", "property": "orbital make-up of the electronic states", "method": {"name": "r²SCAN, with Löwdin's projections of the states", "program": "our DFT code", "known_error": "In our tests on 61 crystals, our DFT code and VASP agreed within 0.05 eV on a centre and 1 point on a share nine times in ten, but another choice of orbitals often changes a share by 10 to 60% of itself, and typically moves a centre by 0.1 eV, or by 0.3 for an early metal's d and 0.7 for a metal's p."}, "notes": ["Our DFT code projects the states on free atoms' orbitals, made orthogonal by Löwdin's method, and our own script averages over energy, so counts and shares are approximate.", "A shell's centre is the mean energy of the middle 80% of its filled states, over all its element's atoms, and its marks are the means around their 10% and 90% points. Its count includes its share of the bonds, so a formally empty shell has one too.", "Energies are from the Fermi level, and states are counted down to −12 eV, or −17 for Sn 5s and Sn 5p. A shell may have gaps between its marks, so its centre is a mean and needn't be a level. Weight in a distant band can pull a mark far out, and the centre too.", "Densities of states are of both spins, and are converged to about 5%, except beside narrow peaks and in dips. Those at the Fermi level are averaged over about 0.1 eV, so beside a steep edge they take in its tail.", "The rest of the states lies in shells that aren't named, such as most elements' outer s, or in no orbital, as between the atoms. Most metals' empty p shells aren't projected on, so their neighbours' counts and shares take in part of that weight.", "These states are calculated without spin–orbit coupling, which would split Pt 5d and Sn 5p.", "The remaining notes are on the crystal's structure and ground state.", "r²SCAN puts the magnetic metals Cr, Fe and Co too low in energy beside many of their compounds, so one that has been made can seem unstable, most of all where that element is among its competing phases.", "r²SCAN can give a metal moments that are too large, or that the real one lacks, and can choose the wrong order."], "values": {"filled_shells": {"Fe 3d": {"electrons_per_atom": 6.3, "centre_eV": -4.49, "lower_mark_eV": -6.3, "upper_mark_eV": -1.7}, "Pt 5d": {"electrons_per_atom": 9.0, "centre_eV": -3.52, "lower_mark_eV": -6.0, "upper_mark_eV": -1.2}, "Sn 5s": {"electrons_per_atom": 1.4, "centre_eV": -8.23, "lower_mark_eV": -10.8, "upper_mark_eV": -1.2}, "Sn 5p": {"electrons_per_atom": 2.5, "centre_eV": -5.39, "lower_mark_eV": -7.9, "upper_mark_eV": -2.0}}, "states_at_the_fermi_level_per_eV_per_atom": 0.44, "mean_states_per_eV_per_atom_in_ranges_from_the_fermi_level": {"−1.5 to 0 eV": 0.76, "−0.3 to 0 eV": 0.52, "0 to 0.3 eV": 0.39, "0 to 1.5 eV": 0.56}, "shares_at_the_fermi_level_percent": {"Pt 5d": 90, "Fe 3d": 2, "Sn 5p": 2, "Sn 5s": 1, "the rest": 5}, "states_at_the_fermi_level_per_eV_per_atom_of_its_element": {"Fe 3d": 0.12, "Pt 5d": 0.53, "Sn 5s": 0.015, "Sn 5p": 0.059}}, "structure": {"cell": {"a": 3.976, "c": 11.969}, "sites": [["Fe", "1a", 0, 0, 0], ["Pt", "1c", 0.5, 0.5, 0], ["Pt", "2e", 0, 0.5, 0.5], ["Pt", "2h", 0.5, 0.5, 0.3301], ["Pt", "4i", 0, 0.5, 0.1573], ["Sn", "2g", 0, 0, 0.3275]], "relaxed_in": "r²SCAN", "starting_structure": "a calculated one from the Alexandria database"}, "ground_state": {"method": "r²SCAN", "program": "our DFT code", "energy_above_hull_meV_per_atom": 7, "magnetic_order": "antiferromagnetic"}, "notes_on_the_results": {"notes": ["Within 1.5 eV of the Fermi level the density of states, per eV and atom and averaged over about 0.1 eV, is highest (1.17) at the lower end of that range. Within 1.5 eV of the Fermi level it is lowest (0.37) at +0.25 eV."]}, "run_times": {"this_property": ["Our DFT code, r²SCAN single point with density of states (24 atoms, 135 k-points, 918-point k-mesh for the density of states, spin-polarised): 2.7 min on 16 vCPUs (AMD EPYC)."]}}